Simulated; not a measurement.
{"material": "amorphous Hf₇₅Lu₂₅ oxide", "nominal_atomic_percent": {"Hf": 26.09, "Lu": 8.7, "O": 65.22}, "how_its_cells_were_made": "The learned potential PET-MAD-S 1.6 cooled 6 melts of about 100 atoms (starting temperature 4200 to 4500 K) at 93 to 300 K/ps, with its pressure corrected to DFT's, to 45% of their starting temperature, and then to 300 K in a few ps. VASP, in r²SCAN+rVV10 without spin, then relaxed each glass's atoms and volume at 0 K. Springs kept the hot anions from pairing. So fast a quench leaves more disorder than a real glass has, and the composition may really crystallise or unmix.", "cell": "Number 4 of 6. One cell's values scatter about the glass's.", "atoms_in_the_cell": {"Hf": 26, "Lu": 8, "O": 64}, "structure": {"method": "A learned potential's quench, last relaxed in r²SCAN+rVV10 by our DFT code.", "cubic_cell_side_angstrom": 10.816, "positions_angstrom": {"Hf": [[8.58, 6.39, 10.63], [6.69, 9.08, 3.8], [2.37, 2.61, 10.68], [1.69, 9.95, 8.59], [8.21, 2.65, 4.48], [4.23, 6.65, 4.29], [0.96, 10.22, 0.89], [7.15, 5.78, 2.75], [5.87, 4.11, 10.01], [5.0, 9.53, 7.14], [2.22, 6.87, 0.07], [10.49, 2.34, 6.54], [6.87, 2.17, 1.64], [0.31, 4.63, 1.47], [9.14, 10.7, 2.69], [5.34, 4.1, 6.6], [0.76, 4.5, 8.88], [2.74, 9.96, 4.32], [8.42, 4.52, 7.84], [7.12, 1.06, 7.57], [7.33, 7.25, 6.35], [9.97, 10.03, 5.99], [2.64, 1.66, 7.03], [10.23, 7.42, 8.11], [1.06, 4.92, 4.93], [5.19, 7.31, 0.88]], "Lu": [[0.76, 7.93, 3.25], [3.89, 6.71, 8.0], [4.05, 4.22, 2.23], [9.58, 1.66, 10.23], [5.11, 1.28, 4.6], [1.09, 2.0, 3.36], [6.96, 10.24, 10.63], [4.19, 0.05, 1.62]], "O": [[3.57, 10.78, 5.98], [4.67, 4.6, 8.41], [9.08, 3.69, 5.98], [1.89, 4.9, 10.63], [9.2, 5.34, 1.39], [7.24, 7.15, 1.03], [2.04, 3.3, 1.82], [9.85, 3.0, 8.38], [0.08, 4.02, 3.39], [5.54, 8.16, 5.39], [2.04, 2.92, 8.61], [2.94, 0.99, 3.54], [4.2, 5.75, 6.11], [7.4, 1.12, 3.42], [10.33, 9.2, 1.94], [7.74, 3.79, 2.95], [9.06, 6.26, 7.03], [8.18, 0.53, 9.15], [2.3, 9.47, 2.25], [0.33, 0.17, 9.88], [7.48, 9.58, 2.06], [2.5, 0.79, 0.58], [4.92, 10.13, 3.57], [3.48, 6.56, 1.74], [2.77, 5.13, 3.95], [5.88, 7.77, 7.79], [4.2, 3.28, 0.07], [0.71, 9.87, 4.58], [9.82, 5.44, 9.25], [7.68, 7.07, 4.28], [5.09, 2.37, 2.68], [0.64, 4.56, 6.9], [9.95, 1.5, 4.41], [6.76, 3.08, 8.14], [5.6, 7.5, 2.9], [5.86, 10.61, 8.56], [0.79, 0.64, 7.06], [6.94, 5.29, 6.54], [8.39, 0.87, 1.01], [1.71, 8.79, 10.33], [10.81, 0.94, 1.86], [6.6, 2.57, 5.64], [4.09, 6.76, 10.09], [4.09, 2.62, 6.08], [0.81, 6.58, 1.53], [1.38, 6.54, 8.74], [5.78, 0.93, 0.55], [2.73, 7.95, 4.39], [9.32, 8.01, 9.75], [7.46, 3.12, 10.78], [3.23, 8.73, 7.79], [1.4, 2.65, 5.48], [0.2, 3.24, 10.73], [3.08, 0.52, 8.57], [8.67, 9.69, 4.43], [8.95, 0.9, 6.62], [5.5, 5.08, 3.74], [5.81, 5.1, 1.09], [0.43, 8.96, 7.33], [0.21, 6.61, 4.74], [8.75, 8.67, 6.91], [5.07, 9.21, 0.48], [7.25, 5.53, 9.38], [6.3, 10.73, 6.0]]}}, "density": {"method": "The volume that VASP's r²SCAN+rVV10 gave after the learned potential's quench.", "known_error": "It was 4% from the measured density (root mean square) in 45 oxide glasses and dense films.", "g_per_cm3": 9.27}, "thermal_conductivity": {"method": "Calculated by the harmonic theory of Allen and Feldman, in r²SCAN+rVV10 without spin, by our plane-wave PAW DFT code. That relaxed the cell's atoms again at its volume, to 0.003 eV/Å, and found its force constants by perturbation theory, at 500 eV and Γ. They were interpolated to 4×4×4 wavevectors, with the long-ranged forces of the Born charges. A mode's diffusivity sums its couplings to the others by the heat flux, and we gave that sum's delta function a Gaussian's standard deviation of 1.1 meV, which is four spacings of the lower half of the modes. The modes have Bose–Einstein statistics, and the structure is frozen at every temperature. Anharmonicity, the long free paths of sound waves, any electrons' heat and a film's interfaces are left out.", "known_error": "It usually reads low, and it failed its check on films. For about 55 bulk oxide glasses at room temperature, it gave a median 0.8 of the measured value, and 0.65 to 1.1 for eight in ten. About a quarter of those were measured as diffusivities, which we multiplied by our own heat capacities. For 19 oxide and nitride films the median was 0.8 too, but that range was 0.5 to 1.6, and it predicted the changes between one laboratory's films no better than assuming none. In–Zn and In–Ga–Zn oxides read 0.45 to 0.75, and no oxide of Hf or Zr could be checked. Other temperatures are nearly unchecked, and the cold values can be much lower still, as Si₃N₄'s was at 100 K.", "at_300_k_w_per_m_k": 0.749, "along_x_y_and_z_at_300_k_w_per_m_k": [0.744, 0.742, 0.76], "by_temperature_w_per_m_k": {"100 K": 0.389, "150 K": 0.522, "200 K": 0.623, "250 K": 0.696, "300 K": 0.749, "400 K": 0.815, "500 K": 0.851, "600 K": 0.873}}, "dielectric_response": {"method": "Perturbation theory in r²SCAN+rVV10 by our DFT code, on a shifted 2×2×2 mesh, with the ions' part from the harmonic modes at Γ. One soft mode can dominate that part in a cell.", "known_error": "These weren't themselves checked against measurements. In 356 oxide cells both constants were a median 2% above those of a method in VASP, whose static constant erred by about 25% against measured oxides. That one was 1.6 to 1.8 times too high for five of nine films with much La or Zr, and only 0.4 to 0.6 of the four highest measured constants, those of Nb₂O₅, SrTa₂O₆, LaLuO₃ and a bismuth borate.", "electronic_dielectric_constant": 4.18, "static_dielectric_constant": 19.6, "mean_born_charges_e": {"Hf": 4.85, "Lu": 3.77, "O": -2.44}}, "notes_on_the_results": {"remarks": ["2 of the 6 melts showed Bragg peaks at first, and ended amorphous only when cooled again, faster."]}, "run_times": ["r²SCAN+rVV10 relaxation, perturbation theory with a field and Allen–Feldman sums in our DFT code (98 atoms): 1,007 s on 16 vCPUs (AMD EPYC)."]}